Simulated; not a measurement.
{"material": "amorphous SiO₂/largely crystalline HfO₂ with an oxide layer of Sm, at 3.6×10¹⁴ cations/cm²", "family": "thinner and thicker dipole layers between amorphous silica and largely crystalline hafnia", "design": {"dopant": "Sm", "codopant": null, "share": 50, "cations": 4}, "added_cations_1e14_per_cm2": {"Sm": 3.63}, "method": "Learned potentials made this structure. NEP89 quenched the two films, and PET-MAD relaxed them, and then, with every mass set to 25 u, melted the middle of the stack at 5000 K, held it at 3200 K for 4.5 ps, cooled it to 1400 K in 9 ps and then to 100 K, and relaxed it. r²SCAN in our DFT code at 500 eV (PAW, Γ point, dipole correction) then relaxed it for up to 12 steps, towards 0.12 eV/Å. Atoms tagged 0 stayed where the potentials put them, and those tagged 2 moved as one body. The undoped stacks' and crystalline oxides' values were calculated beforehand in our DFT code, with the same PAW files. A threshold shift is the vacuum step of a blank, which is the same stack with a layer of HfO₂, less this stack's. The learned potential is poor for open 4f shells, so it melted Y in place of Sm, and only the DFT relaxation tells the two apart. There Sm is trivalent, with its 4f electrons held in the core, so their levels are left out of the gap. The blank's layer has as many cations as this one. What HSE06 adds to the blank is taken from a blank with eight. No cell was tested for whether bonds still join the silica to the hafnia.", "check_against_measurements": "At this dose the method failed its check. With La, Al and Y, mean shifts from the blank were 0.165 V off, where predicting no shift gives 0.166, though the three came out in the measured order. From the stack with no layer, which wasn't the check's zero, they were 0.05 V off. The measured values were interpolated or scaled from other doses, and the other elements and quantities are unchecked at this one. No measured shift was compared for Sm.", "limits": "There is no silicon channel, gate metal or fixed charge, and the layer was put at the interface by hand. The potentials have no explicit long-range electrostatics. PET-MAD's energies favour large dipoles more than r²SCAN's do, so it probably exaggerates differences between layers. The slab's free faces can set its gap. The melt's height is fixed by an assumed volume for each oxide, which the added thickness mostly repeats.", "note": "This is one small glass. Its step scatters from glass to glass by 0.6 to 1.2 V, depending on the layer, so only the mean of many is a prediction. A state's shares are as our DFT code divides it among the atoms, and another division would give other shares.", "caution": "Some of these results are doubtful; see the notes after them.", "zero_of_the_shifts": "The blank only adds HfO₂ to HfO₂, which should shift nothing, yet its vacuum step lies 0.21 ± 0.05 V from that of the stack with no layer, for an unknown cause. So the zero of these shifts is unsure by about that much, and those from the blank were mostly more negative than the measured ones.", "threshold_shift_of_all_cells_V": {"mean": -0.344, "standard_error": 0.074, "cells": 128, "mean_from_the_stack_with_no_layer": -0.13}, "r2SCAN": {"vacuum_step_hafnia_less_silica_eV": -0.284, "slab_gap_eV": 4.389, "highest_filled_state_shares": {"O": 0.95, "Si": 0.0, "Hf": 0.05, "Sm": 0.0}, "lowest_empty_state_shares": {"O": 0.69, "Si": 0.23, "Hf": 0.03, "Sm": 0.06}, "threshold_shift_V": -1.118, "largest_force_left_eV_per_angstrom": 0.104, "dopants": {"Sm": {"effective_coordination_number": 5.08, "oxygen_bond_angstrom": 2.3, "share_of_its_oxygens_on_Si": 0.44, "share_of_its_oxygens_on_Hf": 0.72}}, "Si_O_Si_bridges": 44, "oxygens_on_one_Si": 8, "O_O_bonds": 0}, "structure_from_the_learned_potentials": {"cell_angstrom": [10.5, 10.5, 28.0], "elements": "O O O Si O Si Si Si Si O O O Si O O Si O O Si O Si O O Si O Si O Si O Si O O O O O Si O O Si O Si O O O O O O Si O O O O O O O Si O Si Si Si Si O Si O O O O O Si O O O O Hf O Hf Hf O O O O O O O O O Hf Hf O O O Hf O Hf O O O O Hf O Hf O O O Hf O Hf Hf O O O O Hf Hf Hf O Hf Hf O Hf O O O Hf Hf Hf O O O Hf O Hf O O O O O O O O Hf O O O O O Sm O Sm O Sm O O Sm", "tags": "1010011110010111110000110000100011111101010100100001000111101011010101002212212212222111212111222221221121112122122111121111221212211121211112221111111111", "positions_angstrom": [[2.889, 5.305, 10.316], [8.64, 5.703, 7.704], [2.203, 9.776, 9.297], [5.654, 4.928, 6.894], [6.681, 10.021, 9.003], [5.327, 0.291, 8.693], [0.622, 2.483, 11.044], [3.706, 5.123, 11.698], [1.624, 4.814, 9.43], [6.353, 4.644, 8.34], [8.553, 8.902, 7.585], [1.398, 2.257, 12.447], [1.719, 0.686, 8.685], [9.565, 2.127, 11.252], [6.242, 3.339, 13.419], [8.379, 1.0, 11.143], [4.578, 0.566, 10.124], [5.143, 9.246, 12.06], [2.967, 1.622, 6.115], [2.766, 3.223, 5.804], [8.082, 9.222, 9.083], [2.188, 3.916, 8.173], [8.354, 7.856, 9.949], [1.925, 0.92, 13.3], [8.873, 7.211, 5.556], [7.969, 4.474, 8.55], [9.904, 9.843, 5.544], [2.728, 4.519, 6.758], [0.137, 6.387, 13.982], [0.227, 0.651, 6.085], [0.451, 7.987, 6.926], [4.494, 1.259, 5.622], [4.877, 3.968, 11.399], [8.816, 10.486, 9.913], [8.161, 5.098, 10.1], [3.411, 8.812, 8.817], [1.353, 1.602, 9.922], [6.351, 6.926, 11.091], [8.563, 2.838, 6.162], [2.862, 0.064, 12.239], [8.208, 5.837, 6.133], [7.044, 2.1, 11.021], [2.876, 1.287, 7.71], [8.211, 0.179, 12.484], [8.455, 3.114, 7.776], [5.592, 3.574, 6.028], [1.554, 6.338, 16.685], [9.53, 8.482, 6.372], [0.432, 0.506, 7.701], [6.58, 5.996, 6.085], [1.726, 0.815, 5.423], [4.255, 8.13, 9.991], [4.114, 5.325, 7.019], [0.811, 6.047, 8.712], [7.326, 1.817, 5.747], [7.918, 6.566, 10.882], [1.522, 9.924, 16.843], [4.372, 0.156, 11.703], [5.009, 7.771, 11.354], [1.43, 6.865, 7.46], [5.858, 2.746, 11.941], [1.761, 5.754, 6.309], [9.012, 6.51, 14.024], [0.672, 4.0, 10.45], [8.563, 4.352, 5.477], [4.144, 6.649, 12.159], [5.712, 1.647, 7.861], [4.423, 9.689, 7.895], [5.797, 2.002, 6.29], [8.53, 7.894, 14.784], [2.737, 7.598, 8.09], [9.898, 2.016, 5.781], [8.256, 3.01, 20.763], [9.73, 10.009, 22.148], [4.147, 9.604, 17.254], [9.732, 3.009, 22.148], [1.892, 8.259, 21.045], [6.94, 10.008, 16.946], [0.526, 4.757, 22.516], [3.006, 6.509, 20.76], [8.435, 5.201, 14.842], [5.726, 6.511, 20.566], [8.584, 1.26, 22.576], [3.333, 4.759, 22.574], [8.254, 6.512, 20.764], [6.97, 1.33, 18.819], [5.609, 2.961, 18.278], [2.716, 8.264, 16.89], [0.525, 8.26, 22.519], [9.409, 3.094, 16.768], [5.725, 10.009, 20.567], [5.634, 10.142, 18.447], [6.986, 4.693, 18.842], [0.288, 6.516, 18.435], [0.479, 3.008, 20.56], [5.774, 1.259, 22.523], [3.008, 3.009, 20.76], [8.585, 8.261, 22.577], [4.479, 3.008, 22.15], [4.474, 1.318, 18.575], [7.143, 1.26, 21.052], [3.332, 1.26, 22.573], [2.744, 7.952, 14.908], [1.63, 8.191, 18.806], [7.144, 4.76, 21.05], [3.398, 5.066, 15.403], [5.659, 6.367, 18.485], [8.251, 1.187, 17.097], [0.476, 10.008, 20.561], [6.898, 6.479, 16.931], [0.477, 6.51, 20.561], [8.586, 4.762, 22.576], [8.179, 8.206, 17.117], [7.141, 8.261, 21.053], [1.895, 4.758, 21.045], [9.655, 1.226, 18.538], [2.037, 6.227, 14.518], [0.261, 9.974, 18.399], [1.604, 1.217, 18.901], [4.476, 10.009, 22.151], [6.66, 8.24, 18.852], [9.66, 4.757, 18.696], [4.488, 4.605, 18.683], [8.298, 4.846, 17.19], [1.894, 1.26, 21.044], [9.73, 6.51, 22.148], [1.654, 4.876, 18.939], [5.774, 4.758, 22.52], [4.28, 3.016, 16.635], [4.477, 6.508, 22.15], [5.729, 3.008, 20.566], [0.279, 2.996, 18.41], [9.418, 6.54, 16.94], [8.345, 1.163, 15.087], [3.332, 8.259, 22.572], [9.517, 8.281, 18.684], [0.525, 1.26, 22.516], [6.959, 3.087, 16.632], [3.96, 6.812, 17.628], [1.704, 3.147, 17.031], [2.984, 4.739, 17.347], [3.004, 10.01, 20.761], [8.254, 10.01, 20.764], [5.773, 8.259, 22.525], [9.405, 9.888, 16.71], [2.809, 1.508, 14.559], [4.083, 3.264, 14.43], [8.556, 6.493, 12.394], [9.262, 9.946, 14.226], [4.919, 1.502, 12.463], [2.88, 1.194, 17.035], [0.701, 0.032, 13.749], [2.844, 4.718, 13.007], [8.051, 3.12, 14.524]]}, "structure_after_r2SCAN": {"cell_angstrom": [10.5, 10.5, 28.0], "elements": "O O O Si O Si Si Si Si O O O Si O O Si O O Si O Si O O Si O Si O Si O Si O O O O O Si O O Si O Si O O O O O O Si O O O O O O O Si O Si Si Si Si O Si O O O O O Si O O O O Hf O Hf Hf O O O O O O O O O Hf Hf O O O Hf O Hf O O O O Hf O Hf O O O Hf O Hf Hf O O O O Hf Hf Hf O Hf Hf O Hf O O O Hf Hf Hf O O O Hf O Hf O O O O O O O O Hf O O O O O Sm O Sm O Sm O O Sm", "tags": "1010011110010111110000110000100011111101010100100001000111101011010101002212212212222111212111222221221121112122122111121111221212211121211112221111111111", "positions_angstrom": [[3.028, 5.269, 10.216], [8.64, 5.703, 7.704], [2.208, 9.777, 9.29], [5.654, 4.928, 6.894], [6.681, 10.021, 9.003], [5.328, 0.284, 8.67], [0.633, 2.566, 10.968], [3.854, 5.031, 11.592], [1.688, 4.854, 9.414], [6.353, 4.644, 8.34], [8.553, 8.902, 7.585], [1.242, 2.34, 12.446], [1.719, 0.686, 8.685], [9.546, 2.275, 11.077], [6.853, 3.166, 13.07], [8.441, 1.055, 10.911], [4.56, 0.556, 10.072], [5.106, 9.241, 12.047], [2.967, 1.622, 6.115], [2.766, 3.223, 5.804], [8.082, 9.222, 9.083], [2.188, 3.916, 8.173], [8.391, 7.867, 9.941], [1.968, 1.024, 13.209], [8.873, 7.211, 5.556], [7.969, 4.474, 8.55], [9.904, 9.843, 5.544], [2.728, 4.519, 6.758], [0.253, 6.107, 13.775], [0.227, 0.651, 6.085], [0.451, 7.987, 6.926], [4.494, 1.259, 5.622], [5.085, 3.933, 11.325], [8.912, 10.484, 9.776], [8.161, 5.068, 10.079], [3.42, 8.811, 8.812], [1.373, 1.634, 9.909], [6.403, 6.978, 11.068], [8.563, 2.838, 6.162], [2.863, 0.209, 12.09], [8.208, 5.837, 6.133], [7.077, 1.999, 10.608], [2.876, 1.287, 7.71], [8.379, 0.375, 12.332], [8.455, 3.114, 7.776], [5.592, 3.574, 6.028], [1.683, 5.994, 16.411], [9.53, 8.482, 6.372], [0.432, 0.506, 7.701], [6.58, 5.996, 6.085], [1.726, 0.815, 5.423], [4.271, 8.118, 9.972], [4.114, 5.325, 7.019], [0.811, 6.047, 8.712], [7.326, 1.817, 5.747], [7.946, 6.545, 10.833], [1.63, 9.56, 16.547], [4.412, 0.186, 11.657], [5.022, 7.755, 11.341], [1.43, 6.865, 7.46], [6.111, 2.688, 11.734], [1.761, 5.754, 6.309], [9.131, 6.179, 13.871], [0.729, 4.086, 10.452], [8.563, 4.352, 5.477], [4.215, 6.564, 12.1], [5.712, 1.647, 7.861], [4.432, 9.674, 7.873], [5.797, 2.002, 6.29], [8.581, 7.529, 14.624], [2.737, 7.598, 8.09], [9.898, 2.016, 5.781], [8.417, 2.657, 20.465], [9.89, 9.656, 21.85], [4.293, 9.249, 16.966], [9.892, 2.656, 21.85], [2.053, 7.906, 20.746], [7.067, 9.684, 16.646], [0.686, 4.404, 22.217], [3.166, 6.156, 20.462], [8.6, 4.785, 14.543], [5.887, 6.158, 20.268], [8.745, 0.907, 22.278], [3.494, 4.406, 22.276], [8.415, 6.159, 20.466], [7.118, 0.94, 18.579], [5.755, 2.637, 18.109], [2.854, 7.933, 16.655], [0.686, 7.907, 22.22], [9.605, 2.738, 16.297], [5.886, 9.656, 20.269], [5.786, 9.789, 18.158], [7.144, 4.383, 18.572], [0.401, 6.158, 18.142], [0.64, 2.655, 20.262], [5.934, 0.906, 22.225], [3.168, 2.656, 20.461], [8.746, 7.908, 22.278], [4.64, 2.655, 21.852], [4.633, 0.961, 18.296], [7.304, 0.907, 20.754], [3.493, 0.907, 22.275], [2.83, 7.666, 14.651], [1.762, 7.842, 18.512], [7.305, 4.407, 20.752], [3.68, 4.898, 15.201], [5.819, 6.017, 18.2], [8.316, 0.935, 16.808], [0.637, 9.655, 20.263], [7.016, 6.098, 16.609], [0.638, 6.157, 20.263], [8.747, 4.409, 22.277], [8.294, 7.852, 16.855], [7.302, 7.908, 20.755], [2.055, 4.404, 20.746], [9.787, 0.926, 18.187], [2.174, 5.922, 14.333], [0.373, 9.651, 18.094], [1.733, 0.884, 18.594], [4.637, 9.656, 21.853], [6.822, 7.884, 18.544], [9.787, 4.36, 18.325], [4.623, 4.298, 18.489], [8.411, 4.439, 16.811], [2.054, 0.907, 20.746], [9.891, 6.157, 21.849], [1.785, 4.536, 18.655], [5.935, 4.406, 22.222], [4.455, 2.785, 16.462], [4.638, 6.155, 21.852], [5.89, 2.655, 20.268], [0.438, 2.661, 18.085], [9.536, 6.185, 16.656], [8.295, 0.888, 14.809], [3.493, 7.906, 22.274], [9.662, 7.946, 18.386], [0.686, 0.907, 22.217], [7.102, 2.701, 16.564], [4.087, 6.487, 17.41], [1.846, 2.88, 16.714], [3.164, 4.442, 17.112], [3.165, 9.656, 20.462], [8.414, 9.657, 20.466], [5.934, 7.906, 22.227], [9.512, 9.558, 16.394], [3.001, 1.546, 14.332], [4.623, 3.142, 14.3], [8.662, 6.388, 12.268], [9.34, 9.628, 14.038], [5.132, 1.484, 12.35], [3.038, 0.871, 16.704], [0.717, 0.202, 13.727], [2.991, 4.499, 12.83], [8.978, 2.63, 13.81]]}, "notes_on_the_results": {"known_limit": "Where our DFT code holds a lanthanide's 4f shell in the core, it uses pslibrary's PAW files with an added f projector. That projector was set by agreement with VASP, so a repeat in VASP isn't wholly independent. "}, "run_times": ["melt and quench of 2 cells with the learned potential PET-MAD, 64 runs (154 atoms): 2,962 to 6,970 s each on 4 vCPUs (AMD EPYC).", "r²SCAN relaxation in our DFT code, 128 runs (154 atoms): 125 to 928 s each on 16 vCPUs (AMD EPYC, Intel Xeon).", "HSE06 single point in our DFT code, 4 runs (154 atoms): 391 to 704 s each on 16 vCPUs (AMD EPYC, Intel Xeon)."]}